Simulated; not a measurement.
{"formula": "BaCaTiO4", "space_group": "P2_1/m", "property": "large polarons", "method": {"name": "r²SCAN, by Fröhlich's model and Feynman's solution of it, from the band masses, the Born charges and the vibrations at Γ", "program": "dft", "known_error": "In our tests on six simple semiconductors and halides, the electrons' coupling lay within 20% of the value that follows from measurements in five (listed by Devreese, arXiv:cond-mat/0004497) and was half of it in CuCl (whose measured phonon we took from memory), and holes, edges of d or f bands and compounds of Pb, Bi or Po weren't tested."}, "notes": ["The remaining notes are on the crystal's structure and ground state.", "In a wide-gap oxide of Ti, V, Nb, Ta, Mo or W, the gap in r²SCAN is typically 0 to 15% below the measured edge of absorption, by our tests."], "caution": "Some of these results are doubtful; see the notes after them.", "values": {"electron_frohlich_coupling": null, "electron_polaron_binding_meV": null, "electron_polaron_mass_m_e": null, "hole_frohlich_coupling": null, "hole_polaron_binding_meV": null, "hole_polaron_mass_m_e": null, "mean_longitudinal_polar_phonon_meV": null}, "structure": {"cell": {"a": 5.854, "b": 5.942, "c": 7.116, "beta": 108.02}, "sites": [["Ba", "2e", 0.2229, 0.25, 0.4374], ["Ca", "2e", 0.3132, 0.25, 0.9643], ["Ti", "2e", 0.7648, 0.25, 0.831], ["O", "2e", 0.9528, 0.25, 0.6696], ["O", "2e", 0.9672, 0.25, 0.0759], ["O", "4f", 0.4497, 0.5173, 0.2122]], "relaxed_in": "r²SCAN", "starting_structure": "a calculated one from the Alexandria database"}, "ground_state": {"method": "r²SCAN", "program": "dft", "energy_above_hull_meV_per_atom": 98, "magnetic_order": "none"}, "notes_on_the_results": {"notes": ["A vibration at Γ is imaginary, at 42i cm⁻¹, so the crystal would distort. That vibration's kinetic energy is 75% O and 23% Ca. The model can't be solved with that vibration. ε∞, which doesn't depend on the vibrations, is 3.36."]}, "run_times": {"this_property": ["r²SCAN DFPT Γ-point phonons, permittivity and Born charges with their ground state (14 atoms, 40 k-points, further k-points of its own for the field's response): 47 s on 16 vCPUs (Intel Xeon).", "r²SCAN single point with band energies, 2 runs (14 atoms, 40 k-points, bands at 105 k-points): 9 to 14 s each on 16 vCPUs (Intel Xeon).", "r²SCAN single point with band energies, 3 runs (14 atoms, 40 k-points): from 7 s (bands at 1 k-point) to 11 s (bands at 15 k-points) on 4 vCPUs (Intel Xeon), summing to 26 s.", "Together these used 20 vCPU-minutes."]}}